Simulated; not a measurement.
{"material": "amorphous Sc₀.₈Nb₀.₂O₁.₂₄N₀.₃₁ on 4H-SiC", "family": "amorphous insulators on GaN and silicon carbide", "design": {"channel": "4H-SiC", "host": "Sc", "guest": "Nb", "share": 0.2, "nitrogen": 0.2}, "what": "one periodic stack of amorphous Sc₀.₈Nb₀.₂O₁.₂₄N₀.₃₁ and 4H-SiC(0001), with two interfaces", "formula": "Nb8Sc32C120H24N14O59Si120", "method": "Quenched from the melt with the learned potential PET-MAD, and partly relaxed in r²SCAN with the channel's inner planes held. The barriers use this stack's line-up, HSE06 edges for the channel, and dielectric-dependent PBE0 edges for the vibrating glass. The channel is two mirrored halves, whose backs are capped with hydrogen and face each other across a gap.", "check_against_measurements": {"summary": "Barriers for holes were compared with 18 photoemission values from three groups, mostly of simple oxides on GaN. A change of insulator within one group's values was 0.63 eV off, against 1.03 eV for predicting no change, but among the metal oxides alone it was hardly better than predicting no change. Barriers for electrons failed the same check (1.6 eV off, no better than no change), and oxynitrides, the interface's own dipole and the other properties are unchecked.", "properties": {"barrier for holes": {"bar": "missed, with an error in a change of 0.63 eV, where 0.5 was allowed and predicting no change gives 1.03", "least_change_taken_as_resolved": "0.65 eV"}}, "failed": {"barrier for electrons": "an error in a change of 1.63 eV, against a bar of 0.50 and 1.60 for predicting no change"}}, "known_limit": "Against 12 measured cases on GaN and SiC, ten of this method's conduction edges were within about 0.8 eV, as often high as low. MgO's was about 3 eV too low, and that of an oxide of Al and Ti 1.5 eV too high. So a change in the barrier for electrons between insulators was no better than predicting none.", "caveats": ["By our own rule, a cell is partly crystallised if its cations' strongest Bragg peak is over half a perfect crystal's. Glassy ones have 0.15 to 0.4 of it, and some lie between.", "The hybrid's gaps of these glasses can miss those of real films by about 2 eV either way. Silica's is 9.9 eV against a measured 8.9 (Afanas'ev and Stesmans, 2000), and MgO's barriers on GaN are 2.3 eV for holes and 0.1 for electrons, against a measured 1.2 and 2.8 (Supardan and colleagues, 2019)."], "quench_ps": 13.8, "partly_crystallised": false, "strongest_bragg_peak_of_the_cations": 0.289, "barriers_ev": {"electrons": -0.409, "holes": 1.807}, "r2scan_gap_at_one_k_point_ev": 1.654, "largest_force_left_ev_angstrom": 0.097, "structure_from_learned_potential": {"lattice_angstrom": [[9.228, 5.328, 0.0], [-9.228, 5.328, 0.0], [0.0, 0.0, 43.922]], "sites_fractional": [["Si", 0.0056, 0.5021, 0.6259], ["Si", 0.1684, 0.8359, 0.6241], ["Si", 0.0042, 0.0017, 0.6243], ["Si", 0.1673, 0.3332, 0.6242], ["Si", 0.3364, 0.6705, 0.6253], ["Si", 0.3364, 0.1708, 0.6264], ["Si", 0.5038, 0.5019, 0.624], ["Si", 0.6698, 0.8344, 0.623], ["Si", 0.5012, 0.998, 0.624], ["Si", 0.6681, 0.3352, 0.622], ["Si", 0.8354, 0.6679, 0.6247], ["Si", 0.8356, 0.1704, 0.6267], ["C", 0.1695, 0.6688, 0.6105], ["C", 0.3359, 0.0025, 0.6107], ["C", 0.1693, 0.1683, 0.61], ["C", 0.3351, 0.5023, 0.6109], ["C", 0.5017, 0.8331, 0.6095], ["C", 0.501, 0.3348, 0.6092], ["C", 0.6686, 0.6676, 0.6092], ["C", 0.8368, 0.0036, 0.6106], ["C", 0.6676, 0.1661, 0.61], ["C", 0.8384, 0.5016, 0.6102], ["C", 0.0022, 0.8345, 0.6096], ["C", 0.0016, 0.335, 0.6104], ["Si", 0.1669, 0.6667, 0.5671], ["Si", 0.3337, 0.0008, 0.5672], ["Si", 0.1671, 0.1668, 0.567], ["Si", 0.3336, 0.5006, 0.5672], ["Si", 0.4998, 0.833, 0.5666], ["Si", 0.4996, 0.3333, 0.5666], ["Si", 0.667, 0.6666, 0.5666], ["Si", 0.8343, 0.0011, 0.5672], ["Si", 0.6669, 0.1662, 0.5669], ["Si", 0.8348, 0.5005, 0.567], ["Si", 0.0003, 0.8336, 0.5668], ["Si", 0.9998, 0.3334, 0.5673], ["C", 0.1667, 0.5, 0.5524], ["C", 0.3333, 0.8333, 0.5524], ["C", 0.1667, 1.0, 0.5524], ["C", 0.3333, 0.3333, 0.5524], ["C", 0.5, 0.6667, 0.5524], ["C", 0.5, 0.1667, 0.5524], ["C", 0.6667, 0.5, 0.5524], ["C", 0.8333, 0.8333, 0.5524], ["C", 0.6667, 1.0, 0.5524], ["C", 0.8333, 0.3333, 0.5524], ["C", 0.0, 0.6667, 0.5524], ["C", 0.0, 0.1667, 0.5524], ["Si", 0.1667, 0.5, 0.5093], ["Si", 0.3333, 0.8333, 0.5093], ["Si", 0.1667, 1.0, 0.5093], ["Si", 0.3333, 0.3333, 0.5093], ["Si", 0.5, 0.6667, 0.5093], ["Si", 0.5, 0.1667, 0.5093], ["Si", 0.6667, 0.5, 0.5093], ["Si", 0.8333, 0.8333, 0.5093], ["Si", 0.6667, 1.0, 0.5093], ["Si", 0.8333, 0.3333, 0.5093], ["Si", 0.0, 0.6667, 0.5093], ["Si", 0.0, 0.1667, 0.5093], ["C", 0.1667, 0.6667, 0.4949], ["C", 0.3333, 0.0, 0.4949], ["C", 0.1667, 0.1667, 0.4949], ["C", 0.3333, 0.5, 0.4949], ["C", 0.5, 0.8333, 0.4949], ["C", 0.5, 0.3333, 0.4949], ["C", 0.6667, 0.6667, 0.4949], ["C", 0.8333, 0.0, 0.4949], ["C", 0.6667, 0.1667, 0.4949], ["C", 0.8333, 0.5, 0.4949], ["C", 0.0, 0.8333, 0.4949], ["C", 0.0, 0.3333, 0.4949], ["Si", 0.1667, 0.6667, 0.4519], ["Si", 0.3333, 0.0, 0.4519], ["Si", 0.1667, 0.1667, 0.4519], ["Si", 0.3333, 0.5, 0.4519], ["Si", 0.5, 0.8333, 0.4519], ["Si", 0.5, 0.3333, 0.4519], ["Si", 0.6667, 0.6667, 0.4519], ["Si", 0.8333, 0.0, 0.4519], ["Si", 0.6667, 0.1667, 0.4519], ["Si", 0.8333, 0.5, 0.4519], ["Si", 0.0, 0.8333, 0.4519], ["Si", 0.0, 0.3333, 0.4519], ["C", 1.0, 0.5, 0.4377], ["C", 0.1667, 0.8333, 0.4377], ["C", 0.0, 0.0, 0.4377], ["C", 0.1667, 0.3333, 0.4377], ["C", 0.3333, 0.6667, 0.4377], ["C", 0.3333, 0.1667, 0.4377], ["C", 0.5, 0.5, 0.4377], ["C", 0.6667, 0.8333, 0.4377], ["C", 0.5, 1.0, 0.4377], ["C", 0.6667, 0.3333, 0.4377], ["C", 0.8333, 0.6667, 0.4377], ["C", 0.8333, 0.1667, 0.4377], ["Si", 1.0, 0.5, 0.3946], ["Si", 0.1667, 0.8333, 0.3946], ["Si", 0.0, 0.0, 0.3946], ["Si", 0.1667, 0.3333, 0.3946], ["Si", 0.3333, 0.6667, 0.3946], ["Si", 0.3333, 0.1667, 0.3946], ["Si", 0.5, 0.5, 0.3946], ["Si", 0.6667, 0.8333, 0.3946], ["Si", 0.5, 1.0, 0.3946], ["Si", 0.6667, 0.3333, 0.3946], ["Si", 0.8333, 0.6667, 0.3946], ["Si", 0.8333, 0.1667, 0.3946], ["C", 0.1667, 0.6667, 0.3803], ["C", 0.3333, 0.0, 0.3803], ["C", 0.1667, 0.1667, 0.3803], ["C", 0.3333, 0.5, 0.3803], ["C", 0.5, 0.8333, 0.3803], ["C", 0.5, 0.3333, 0.3803], ["C", 0.6667, 0.6667, 0.3803], ["C", 0.8333, 0.0, 0.3803], ["C", 0.6667, 0.1667, 0.3803], ["C", 0.8333, 0.5, 0.3803], ["C", 0.0, 0.8333, 0.3803], ["C", 0.0, 0.3333, 0.3803], ["H", 0.1667, 0.6667, 0.3559], ["H", 0.3333, 0.0, 0.3559], ["H", 0.1667, 0.1667, 0.3559], ["H", 0.3333, 0.5, 0.3559], ["H", 0.5, 0.8333, 0.3559], ["H", 0.5, 0.3333, 0.3559], ["H", 0.6667, 0.6667, 0.3559], ["H", 0.8333, 0.0, 0.3559], ["H", 0.6667, 0.1667, 0.3559], ["H", 0.8333, 0.5, 0.3559], ["H", 0.0, 0.8333, 0.3559], ["H", 0.0, 0.3333, 0.3559], ["Si", 0.9982, 0.4997, 0.0005], ["Si", 0.1681, 0.8363, 0.001], ["Si", 0.9949, 0.0007, 0.9993], ["Si", 0.1664, 0.3325, 0.0004], ["Si", 0.3296, 0.6642, 1.0], ["Si", 0.3297, 0.1642, 0.9993], ["Si", 0.4965, 0.5012, 0.9998], ["Si", 0.6658, 0.8363, 0.9982], ["Si", 0.5004, 0.001, 0.9997], ["Si", 0.668, 0.3333, 0.999], ["Si", 0.8297, 0.6667, 0.0005], ["Si", 0.8343, 0.1691, 0.0], ["C", 0.1652, 0.6672, 0.0142], ["C", 0.3338, 0.0015, 0.0147], ["C", 0.1644, 0.1656, 0.0141], ["C", 0.3313, 0.4993, 0.0148], ["C", 0.4973, 0.8317, 0.0133], ["C", 0.4992, 0.3333, 0.0126], ["C", 0.664, 0.6678, 0.0136], ["C", 0.8309, 0.0012, 0.0143], ["C", 0.6673, 0.1681, 0.014], ["C", 0.8317, 0.5003, 0.0145], ["C", 0.9982, 0.8343, 0.0136], ["C", 0.0009, 0.3346, 0.0142], ["Si", 0.1666, 0.6668, 0.0574], ["Si", 0.3335, 0.0004, 0.0574], ["Si", 0.1662, 0.1663, 0.0572], ["Si", 0.3331, 0.4999, 0.0575], ["Si", 0.4996, 0.8329, 0.0568], ["Si", 0.5, 0.3332, 0.0567], ["Si", 0.666, 0.667, 0.057], ["Si", 0.8328, 0.0002, 0.0571], ["Si", 0.6668, 0.167, 0.0571], ["Si", 0.8328, 0.4999, 0.0574], ["Si", 0.9996, 0.8337, 0.0571], ["Si", 0.0002, 0.3334, 0.0574], ["C", 0.1667, 0.5, 0.0715], ["C", 0.3333, 0.8333, 0.0715], ["C", 0.1667, 1.0, 0.0715], ["C", 0.3333, 0.3333, 0.0715], ["C", 0.5, 0.6667, 0.0715], ["C", 0.5, 0.1667, 0.0715], ["C", 0.6667, 0.5, 0.0715], ["C", 0.8333, 0.8333, 0.0715], ["C", 0.6667, 1.0, 0.0715], ["C", 0.8333, 0.3333, 0.0715], ["C", 0.0, 0.6667, 0.0715], ["C", 0.0, 0.1667, 0.0715], ["Si", 0.1667, 0.5, 0.1146], ["Si", 0.3333, 0.8333, 0.1146], ["Si", 0.1667, 1.0, 0.1146], ["Si", 0.3333, 0.3333, 0.1146], ["Si", 0.5, 0.6667, 0.1146], ["Si", 0.5, 0.1667, 0.1146], ["Si", 0.6667, 0.5, 0.1146], ["Si", 0.8333, 0.8333, 0.1146], ["Si", 0.6667, 1.0, 0.1146], ["Si", 0.8333, 0.3333, 0.1146], ["Si", 0.0, 0.6667, 0.1146], ["Si", 0.0, 0.1667, 0.1146], ["C", 0.1667, 0.6667, 0.129], ["C", 0.3333, 0.0, 0.129], ["C", 0.1667, 0.1667, 0.129], ["C", 0.3333, 0.5, 0.129], ["C", 0.5, 0.8333, 0.129], ["C", 0.5, 0.3333, 0.129], ["C", 0.6667, 0.6667, 0.129], ["C", 0.8333, 0.0, 0.129], ["C", 0.6667, 0.1667, 0.129], ["C", 0.8333, 0.5, 0.129], ["C", 0.0, 0.8333, 0.129], ["C", 0.0, 0.3333, 0.129], ["Si", 0.1667, 0.6667, 0.172], ["Si", 0.3333, 0.0, 0.172], ["Si", 0.1667, 0.1667, 0.172], ["Si", 0.3333, 0.5, 0.172], ["Si", 0.5, 0.8333, 0.172], ["Si", 0.5, 0.3333, 0.172], ["Si", 0.6667, 0.6667, 0.172], ["Si", 0.8333, 0.0, 0.172], ["Si", 0.6667, 0.1667, 0.172], ["Si", 0.8333, 0.5, 0.172], ["Si", 0.0, 0.8333, 0.172], ["Si", 0.0, 0.3333, 0.172], ["C", 1.0, 0.5, 0.1862], ["C", 0.1667, 0.8333, 0.1862], ["C", 0.0, 0.0, 0.1862], ["C", 0.1667, 0.3333, 0.1862], ["C", 0.3333, 0.6667, 0.1862], ["C", 0.3333, 0.1667, 0.1862], ["C", 0.5, 0.5, 0.1862], ["C", 0.6667, 0.8333, 0.1862], ["C", 0.5, 1.0, 0.1862], ["C", 0.6667, 0.3333, 0.1862], ["C", 0.8333, 0.6667, 0.1862], ["C", 0.8333, 0.1667, 0.1862], ["Si", 1.0, 0.5, 0.2293], ["Si", 0.1667, 0.8333, 0.2293], ["Si", 0.0, 0.0, 0.2293], ["Si", 0.1667, 0.3333, 0.2293], ["Si", 0.3333, 0.6667, 0.2293], ["Si", 0.3333, 0.1667, 0.2293], ["Si", 0.5, 0.5, 0.2293], ["Si", 0.6667, 0.8333, 0.2293], ["Si", 0.5, 1.0, 0.2293], ["Si", 0.6667, 0.3333, 0.2293], ["Si", 0.8333, 0.6667, 0.2293], ["Si", 0.8333, 0.1667, 0.2293], ["C", 0.1667, 0.6667, 0.2437], ["C", 0.3333, 0.0, 0.2437], ["C", 0.1667, 0.1667, 0.2437], ["C", 0.3333, 0.5, 0.2437], ["C", 0.5, 0.8333, 0.2437], ["C", 0.5, 0.3333, 0.2437], ["C", 0.6667, 0.6667, 0.2437], ["C", 0.8333, 0.0, 0.2437], ["C", 0.6667, 0.1667, 0.2437], ["C", 0.8333, 0.5, 0.2437], ["C", 0.0, 0.8333, 0.2437], ["C", 0.0, 0.3333, 0.2437], ["H", 0.1667, 0.6667, 0.268], ["H", 0.3333, 0.0, 0.268], ["H", 0.1667, 0.1667, 0.268], ["H", 0.3333, 0.5, 0.268], ["H", 0.5, 0.8333, 0.268], ["H", 0.5, 0.3333, 0.268], ["H", 0.6667, 0.6667, 0.268], ["H", 0.8333, 0.0, 0.268], ["H", 0.6667, 0.1667, 0.268], ["H", 0.8333, 0.5, 0.268], ["H", 0.0, 0.8333, 0.268], ["H", 0.0, 0.3333, 0.268], ["N", 0.7211, 0.3409, 0.7235], ["Sc", 0.3574, 0.4165, 0.8089], ["O", 0.68, 0.8112, 0.7194], ["O", 0.2326, 0.2688, 0.8435], ["O", 0.8416, 0.1812, 0.9625], ["O", 0.9934, 0.9378, 0.7217], ["Sc", 0.001, 0.5516, 0.8763], ["O", 0.5893, 0.0243, 0.721], ["O", 0.6637, 0.3355, 0.6595], ["O", 0.7232, 0.7883, 0.7793], ["O", 0.6491, 0.1063, 0.8308], ["O", 0.9861, 0.0089, 0.9621], ["Sc", 0.9528, 0.2563, 0.8064], ["O", 0.5177, 0.4522, 0.7192], ["O", 0.7951, 0.0756, 0.7826], ["Nb", 0.5156, 0.164, 0.8171], ["Sc", 0.6069, 0.6285, 0.7473], ["O", 0.0115, 0.4066, 0.8409], ["Nb", 0.2109, 0.8871, 0.8744], ["Sc", 0.3267, 0.8061, 0.8142], ["O", 0.5094, 0.9886, 0.6619], ["O", 0.2077, 0.8731, 0.7217], ["O", 0.9309, 0.1183, 0.8415], ["Sc", 0.9989, 0.6698, 0.9414], ["O", 0.5219, 0.5419, 0.8422], ["Sc", 0.1824, 0.0085, 0.6893], ["O", 0.0294, 0.5098, 0.6639], ["Sc", 0.8399, 0.9589, 0.7494], ["Sc", 0.0118, 0.3307, 0.6902], ["N", 0.732, 0.1618, 0.9067], ["N", 0.0679, 0.9456, 0.8522], ["O", 0.8491, 0.5648, 0.8395], ["N", 0.0463, 0.0118, 0.7776], ["Sc", 0.0096, 0.5644, 0.8101], ["O", 0.5445, 0.1525, 0.7713], ["Sc", 0.2482, 0.5507, 0.7524], ["O", 0.9917, 0.4992, 0.9631], ["O", 0.2437, 0.3332, 0.9057], ["Sc", 0.6556, 0.9033, 0.8086], ["N", 0.82, 0.4825, 0.9075], ["O", 0.1472, 0.3303, 0.7851], ["N", 0.826, 0.6667, 0.663], ["Sc", 0.6563, 0.1724, 0.6837], ["O", 0.6981, 0.6611, 0.8927], ["Nb", 0.3354, 0.5019, 0.9372], ["O", 0.0085, 0.9927, 0.6619], ["Sc", 0.347, 0.9941, 0.9368], ["O", 0.3422, 0.6885, 0.6634], ["Sc", 0.7396, 0.1861, 0.7515], ["Sc", 0.3382, 0.3482, 0.6892], ["Sc", 0.1863, 0.0765, 0.8153], ["O", 0.0248, 0.4075, 0.9045], ["O", 0.4192, 0.5468, 0.7713], ["O", 0.4943, 0.8077, 0.8436], ["Sc", 0.4926, 0.3008, 0.7514], ["O", 0.8254, 0.6606, 0.9627], ["O", 0.5063, 0.4958, 0.6616], ["Nb", 0.8378, 0.3263, 0.9285], ["O", 0.1995, 0.6263, 0.7899], ["O", 0.3147, 0.1487, 0.962], ["Sc", 0.4036, 0.9226, 0.7476], ["O", 0.4853, 0.8686, 0.7832], ["O", 0.2504, 0.9168, 0.7797], ["O", 0.3128, 0.6364, 0.9622], ["N", 0.4841, 0.5045, 0.9597], ["O", 0.5234, 0.3808, 0.903], ["Sc", 0.1292, 0.2107, 0.747], ["Sc", 0.5281, 0.8349, 0.6908], ["O", 0.1769, 0.3331, 0.9623], ["Sc", 0.6828, 0.4829, 0.8704], ["O", 0.0427, 0.5469, 0.7266], ["O", 0.6583, 0.4941, 0.7752], ["O", 0.8816, 0.3812, 0.7796], ["O", 0.355, 0.7319, 0.7233], ["O", 0.1665, 0.3335, 0.6619], ["Nb", 0.8629, 0.5139, 0.7443], ["O", 0.1707, 0.838, 0.6621], ["Nb", 0.9095, 0.9602, 0.8651], ["O", 0.6858, 0.8982, 0.889], ["Nb", 0.5644, 0.6979, 0.8713], ["N", 0.3304, 0.1769, 0.6651], ["O", 0.6709, 0.8341, 0.6605], ["Sc", 0.7896, 0.0066, 0.932], ["N", 0.9533, 0.6871, 0.7787], ["Sc", 0.6797, 0.4943, 0.6866], ["O", 0.2, 0.3912, 0.7202], ["O", 0.1724, 0.837, 0.9632], ["Nb", 0.0783, 0.8694, 0.7577], ["Sc", 0.1789, 0.692, 0.6908], ["O", 0.9237, 0.1714, 0.731], ["O", 0.7481, 0.8067, 0.8381], ["Sc", 0.5867, 0.0122, 0.8749], ["Sc", 0.1459, 0.1456, 0.934], ["O", 0.3803, 0.2507, 0.7938], ["O", 0.2892, 0.1866, 0.7277], ["N", 0.8357, 0.1854, 0.6658], ["N", 0.3489, 0.0149, 0.8328], ["Sc", 0.6571, 0.4947, 0.9359], ["O", 0.5412, 0.2977, 0.8479], ["N", 0.0875, 0.7424, 0.9011], ["O", 0.6745, 0.8501, 0.9616], ["N", 0.3924, 0.9419, 0.8937], ["Sc", 0.7763, 0.6618, 0.8064], ["Sc", 0.3572, 0.2564, 0.8786], ["O", 0.1537, 0.7141, 0.8445], ["O", 0.2475, 0.0733, 0.9036], ["O", 0.4988, 0.0058, 0.9631], ["O", 0.4139, 0.6202, 0.9002], ["Sc", 0.0665, 0.2833, 0.8753], ["Sc", 0.837, 0.8314, 0.6859], ["O", 0.6819, 0.3424, 0.9611], ["O", 0.8107, 0.6376, 0.7236], ["N", 0.9743, 0.0804, 0.9012]]}, "structure_after_r2scan": {"lattice_angstrom": [[9.228, 5.328, 0.0], [-9.228, 5.328, 0.0], [0.0, 0.0, 43.922]], "sites_fractional": [["Si", 0.0051, 0.5011, 0.6254], ["Si", 0.1676, 0.8344, 0.6237], ["Si", 0.0033, 0.0002, 0.624], ["Si", 0.1666, 0.332, 0.6239], ["Si", 0.3358, 0.6694, 0.6249], ["Si", 0.3352, 0.1689, 0.626], ["Si", 0.5024, 0.5004, 0.6237], ["Si", 0.6688, 0.8332, 0.6227], ["Si", 0.5004, 0.9969, 0.6237], ["Si", 0.6671, 0.334, 0.6219], ["Si", 0.834, 0.6666, 0.6245], ["Si", 0.8352, 0.1694, 0.6265], ["C", 0.1689, 0.6679, 0.6104], ["C", 0.3352, 0.001, 0.6106], ["C", 0.1683, 0.1671, 0.6099], ["C", 0.3342, 0.5012, 0.6109], ["C", 0.5013, 0.8324, 0.6095], ["C", 0.5005, 0.3338, 0.6092], ["C", 0.6674, 0.6665, 0.6091], ["C", 0.8361, 0.0023, 0.6106], ["C", 0.667, 0.1654, 0.6101], ["C", 0.8376, 0.5005, 0.6103], ["C", 0.0016, 0.8334, 0.6095], ["C", 0.0014, 0.3341, 0.6103], ["Si", 0.1669, 0.6666, 0.567], ["Si", 0.3337, 0.0006, 0.5671], ["Si", 0.1669, 0.1665, 0.5669], ["Si", 0.3335, 0.5004, 0.5671], ["Si", 0.4998, 0.8328, 0.5665], ["Si", 0.4994, 0.333, 0.5666], ["Si", 0.6667, 0.6663, 0.5665], ["Si", 0.8342, 0.001, 0.5671], ["Si", 0.6668, 0.1661, 0.5668], ["Si", 0.8347, 0.5004, 0.5669], ["Si", 0.0001, 0.8332, 0.5667], ["Si", 0.9997, 0.3332, 0.5671], ["C", 0.1667, 0.5, 0.5524], ["C", 0.3333, 0.8333, 0.5524], ["C", 0.1667, 1.0, 0.5524], ["C", 0.3333, 0.3333, 0.5524], ["C", 0.5, 0.6667, 0.5524], ["C", 0.5, 0.1667, 0.5524], ["C", 0.6667, 0.5, 0.5524], ["C", 0.8333, 0.8333, 0.5524], ["C", 0.6667, 1.0, 0.5524], ["C", 0.8333, 0.3333, 0.5524], ["C", 0.0, 0.6667, 0.5524], ["C", 0.0, 0.1667, 0.5524], ["Si", 0.1667, 0.5, 0.5093], ["Si", 0.3333, 0.8333, 0.5093], ["Si", 0.1667, 1.0, 0.5093], ["Si", 0.3333, 0.3333, 0.5093], ["Si", 0.5, 0.6667, 0.5093], ["Si", 0.5, 0.1667, 0.5093], ["Si", 0.6667, 0.5, 0.5093], ["Si", 0.8333, 0.8333, 0.5093], ["Si", 0.6667, 1.0, 0.5093], ["Si", 0.8333, 0.3333, 0.5093], ["Si", 0.0, 0.6667, 0.5093], ["Si", 0.0, 0.1667, 0.5093], ["C", 0.1667, 0.6667, 0.4949], ["C", 0.3333, 0.0, 0.4949], ["C", 0.1667, 0.1667, 0.4949], ["C", 0.3333, 0.5, 0.4949], ["C", 0.5, 0.8333, 0.4949], ["C", 0.5, 0.3333, 0.4949], ["C", 0.6667, 0.6667, 0.4949], ["C", 0.8333, 0.0, 0.4949], ["C", 0.6667, 0.1667, 0.4949], ["C", 0.8333, 0.5, 0.4949], ["C", 0.0, 0.8333, 0.4949], ["C", 0.0, 0.3333, 0.4949], ["Si", 0.1667, 0.6667, 0.4519], ["Si", 0.3333, 0.0, 0.4519], ["Si", 0.1667, 0.1667, 0.4519], ["Si", 0.3333, 0.5, 0.4519], ["Si", 0.5, 0.8333, 0.4519], ["Si", 0.5, 0.3333, 0.4519], ["Si", 0.6667, 0.6667, 0.4519], ["Si", 0.8333, 0.0, 0.4519], ["Si", 0.6667, 0.1667, 0.4519], ["Si", 0.8333, 0.5, 0.4519], ["Si", 0.0, 0.8333, 0.4519], ["Si", 0.0, 0.3333, 0.4519], ["C", 1.0, 0.5, 0.4377], ["C", 0.1667, 0.8333, 0.4377], ["C", 0.0, 0.0, 0.4377], ["C", 0.1667, 0.3333, 0.4377], ["C", 0.3333, 0.6667, 0.4377], ["C", 0.3333, 0.1667, 0.4377], ["C", 0.5, 0.5, 0.4377], ["C", 0.6667, 0.8333, 0.4377], ["C", 0.5, 1.0, 0.4377], ["C", 0.6667, 0.3333, 0.4377], ["C", 0.8333, 0.6667, 0.4377], ["C", 0.8333, 0.1667, 0.4377], ["Si", 1.0, 0.5, 0.3946], ["Si", 0.1667, 0.8333, 0.3946], ["Si", 0.0, 0.0, 0.3946], ["Si", 0.1667, 0.3333, 0.3946], ["Si", 0.3333, 0.6667, 0.3946], ["Si", 0.3333, 0.1667, 0.3946], ["Si", 0.5, 0.5, 0.3946], ["Si", 0.6667, 0.8333, 0.3946], ["Si", 0.5, 1.0, 0.3946], ["Si", 0.6667, 0.3333, 0.3946], ["Si", 0.8333, 0.6667, 0.3946], ["Si", 0.8333, 0.1667, 0.3946], ["C", 0.1667, 0.6667, 0.3803], ["C", 0.3333, 0.0, 0.3803], ["C", 0.1667, 0.1667, 0.3803], ["C", 0.3333, 0.5, 0.3803], ["C", 0.5, 0.8333, 0.3803], ["C", 0.5, 0.3333, 0.3803], ["C", 0.6667, 0.6667, 0.3803], ["C", 0.8333, 0.0, 0.3803], ["C", 0.6667, 0.1667, 0.3803], ["C", 0.8333, 0.5, 0.3803], ["C", 0.0, 0.8333, 0.3803], ["C", 0.0, 0.3333, 0.3803], ["H", 0.1667, 0.6667, 0.3559], ["H", 0.3333, 0.0, 0.3559], ["H", 0.1667, 0.1667, 0.3559], ["H", 0.3333, 0.5, 0.3559], ["H", 0.5, 0.8333, 0.3559], ["H", 0.5, 0.3333, 0.3559], ["H", 0.6667, 0.6667, 0.3559], ["H", 0.8333, 0.0, 0.3559], ["H", 0.6667, 0.1667, 0.3559], ["H", 0.8333, 0.5, 0.3559], ["H", 0.0, 0.8333, 0.3559], ["H", 0.0, 0.3333, 0.3559], ["Si", 0.9974, 0.498, 0.0004], ["Si", 0.1669, 0.8343, 0.0009], ["Si", 0.9939, 0.9991, 0.9993], ["Si", 0.1657, 0.3313, 0.0004], ["Si", 0.3292, 0.663, 0.9999], ["Si", 0.329, 0.1625, 0.9993], ["Si", 0.4961, 0.4999, 0.9997], ["Si", 0.665, 0.8347, 0.9983], ["Si", 0.4992, 0.9991, 0.9995], ["Si", 0.6673, 0.3319, 0.9991], ["Si", 0.8293, 0.665, 0.0003], ["Si", 0.8332, 0.1674, 0.0001], ["C", 0.1646, 0.6656, 0.0141], ["C", 0.3329, 0.9998, 0.0146], ["C", 0.1639, 0.1644, 0.014], ["C", 0.3307, 0.4983, 0.0147], ["C", 0.4969, 0.8306, 0.0133], ["C", 0.4985, 0.332, 0.0125], ["C", 0.6639, 0.6667, 0.0135], ["C", 0.8302, 0.9999, 0.0143], ["C", 0.6663, 0.1664, 0.0139], ["C", 0.8312, 0.499, 0.0144], ["C", 0.9975, 0.8329, 0.0135], ["C", 0.0001, 0.3331, 0.0141], ["Si", 0.1665, 0.6664, 0.0573], ["Si", 0.3333, 0.0, 0.0573], ["Si", 0.166, 0.166, 0.0571], ["Si", 0.333, 0.4997, 0.0575], ["Si", 0.4994, 0.8327, 0.0568], ["Si", 0.4998, 0.333, 0.0566], ["Si", 0.666, 0.6667, 0.0569], ["Si", 0.8326, 0.9999, 0.0571], ["Si", 0.6666, 0.1666, 0.057], ["Si", 0.8328, 0.4996, 0.0573], ["Si", 0.9994, 0.8334, 0.057], ["Si", 0.0001, 0.3331, 0.0573], ["C", 0.1667, 0.5, 0.0715], ["C", 0.3333, 0.8333, 0.0715], ["C", 0.1667, 1.0, 0.0715], ["C", 0.3333, 0.3333, 0.0715], ["C", 0.5, 0.6667, 0.0715], ["C", 0.5, 0.1667, 0.0715], ["C", 0.6667, 0.5, 0.0715], ["C", 0.8333, 0.8333, 0.0715], ["C", 0.6667, 1.0, 0.0715], ["C", 0.8333, 0.3333, 0.0715], ["C", 0.0, 0.6667, 0.0715], ["C", 0.0, 0.1667, 0.0715], ["Si", 0.1667, 0.5, 0.1146], ["Si", 0.3333, 0.8333, 0.1146], ["Si", 0.1667, 1.0, 0.1146], ["Si", 0.3333, 0.3333, 0.1146], ["Si", 0.5, 0.6667, 0.1146], ["Si", 0.5, 0.1667, 0.1146], ["Si", 0.6667, 0.5, 0.1146], ["Si", 0.8333, 0.8333, 0.1146], ["Si", 0.6667, 1.0, 0.1146], ["Si", 0.8333, 0.3333, 0.1146], ["Si", 0.0, 0.6667, 0.1146], ["Si", 0.0, 0.1667, 0.1146], ["C", 0.1667, 0.6667, 0.129], ["C", 0.3333, 0.0, 0.129], ["C", 0.1667, 0.1667, 0.129], ["C", 0.3333, 0.5, 0.129], ["C", 0.5, 0.8333, 0.129], ["C", 0.5, 0.3333, 0.129], ["C", 0.6667, 0.6667, 0.129], ["C", 0.8333, 0.0, 0.129], ["C", 0.6667, 0.1667, 0.129], ["C", 0.8333, 0.5, 0.129], ["C", 0.0, 0.8333, 0.129], ["C", 0.0, 0.3333, 0.129], ["Si", 0.1667, 0.6667, 0.172], ["Si", 0.3333, 0.0, 0.172], ["Si", 0.1667, 0.1667, 0.172], ["Si", 0.3333, 0.5, 0.172], ["Si", 0.5, 0.8333, 0.172], ["Si", 0.5, 0.3333, 0.172], ["Si", 0.6667, 0.6667, 0.172], ["Si", 0.8333, 0.0, 0.172], ["Si", 0.6667, 0.1667, 0.172], ["Si", 0.8333, 0.5, 0.172], ["Si", 0.0, 0.8333, 0.172], ["Si", 0.0, 0.3333, 0.172], ["C", 1.0, 0.5, 0.1862], ["C", 0.1667, 0.8333, 0.1862], ["C", 0.0, 0.0, 0.1862], ["C", 0.1667, 0.3333, 0.1862], ["C", 0.3333, 0.6667, 0.1862], ["C", 0.3333, 0.1667, 0.1862], ["C", 0.5, 0.5, 0.1862], ["C", 0.6667, 0.8333, 0.1862], ["C", 0.5, 1.0, 0.1862], ["C", 0.6667, 0.3333, 0.1862], ["C", 0.8333, 0.6667, 0.1862], ["C", 0.8333, 0.1667, 0.1862], ["Si", 1.0, 0.5, 0.2293], ["Si", 0.1667, 0.8333, 0.2293], ["Si", 0.0, 0.0, 0.2293], ["Si", 0.1667, 0.3333, 0.2293], ["Si", 0.3333, 0.6667, 0.2293], ["Si", 0.3333, 0.1667, 0.2293], ["Si", 0.5, 0.5, 0.2293], ["Si", 0.6667, 0.8333, 0.2293], ["Si", 0.5, 1.0, 0.2293], ["Si", 0.6667, 0.3333, 0.2293], ["Si", 0.8333, 0.6667, 0.2293], ["Si", 0.8333, 0.1667, 0.2293], ["C", 0.1667, 0.6667, 0.2437], ["C", 0.3333, 0.0, 0.2437], ["C", 0.1667, 0.1667, 0.2437], ["C", 0.3333, 0.5, 0.2437], ["C", 0.5, 0.8333, 0.2437], ["C", 0.5, 0.3333, 0.2437], ["C", 0.6667, 0.6667, 0.2437], ["C", 0.8333, 0.0, 0.2437], ["C", 0.6667, 0.1667, 0.2437], ["C", 0.8333, 0.5, 0.2437], ["C", 0.0, 0.8333, 0.2437], ["C", 0.0, 0.3333, 0.2437], ["H", 0.1667, 0.6667, 0.268], ["H", 0.3333, 0.0, 0.268], ["H", 0.1667, 0.1667, 0.268], ["H", 0.3333, 0.5, 0.268], ["H", 0.5, 0.8333, 0.268], ["H", 0.5, 0.3333, 0.268], ["H", 0.6667, 0.6667, 0.268], ["H", 0.8333, 0.0, 0.268], ["H", 0.6667, 0.1667, 0.268], ["H", 0.8333, 0.5, 0.268], ["H", 0.0, 0.8333, 0.268], ["H", 0.0, 0.3333, 0.268], ["N", 0.7148, 0.334, 0.7238], ["Sc", 0.3571, 0.4104, 0.8088], ["O", 0.6775, 0.8067, 0.7194], ["O", 0.2331, 0.2647, 0.8436], ["O", 0.84, 0.1784, 0.9623], ["O", 0.9905, 0.9317, 0.7217], ["Sc", 0.9987, 0.5452, 0.876], ["O", 0.5857, 0.019, 0.7207], ["O", 0.6624, 0.3333, 0.6595], ["O", 0.7202, 0.7817, 0.7794], ["O", 0.6461, 0.0998, 0.8305], ["O", 0.9839, 0.0061, 0.9621], ["Sc", 0.953, 0.2516, 0.8063], ["O", 0.5149, 0.4471, 0.719], ["O", 0.7931, 0.0697, 0.7828], ["Nb", 0.5128, 0.1587, 0.8169], ["Sc", 0.6043, 0.6226, 0.747], ["O", 0.0122, 0.4013, 0.8406], ["Nb", 0.208, 0.8812, 0.8741], ["Sc", 0.3241, 0.7992, 0.8143], ["O", 0.508, 0.9873, 0.6617], ["O", 0.2053, 0.8677, 0.7216], ["O", 0.9329, 0.1133, 0.8414], ["Sc", 0.9978, 0.6659, 0.9411], ["O", 0.5246, 0.5407, 0.8413], ["Sc", 0.1804, 0.0041, 0.6889], ["O", 0.0289, 0.5078, 0.6635], ["Sc", 0.8384, 0.9529, 0.7495], ["Sc", 0.0109, 0.3284, 0.6897], ["N", 0.7274, 0.157, 0.9067], ["N", 0.0666, 0.9404, 0.8526], ["O", 0.8461, 0.557, 0.8396], ["N", 0.0448, 0.0063, 0.7776], ["Sc", 0.0067, 0.5582, 0.8099], ["O", 0.5413, 0.1444, 0.7712], ["Sc", 0.2468, 0.5447, 0.7524], ["O", 0.9909, 0.4966, 0.9629], ["O", 0.2439, 0.3288, 0.9058], ["Sc", 0.6525, 0.8968, 0.8083], ["N", 0.8199, 0.4796, 0.9079], ["O", 0.1467, 0.3247, 0.7849], ["N", 0.8246, 0.6653, 0.663], ["Sc", 0.6543, 0.1695, 0.6836], ["O", 0.6973, 0.6545, 0.8924], ["Nb", 0.3353, 0.5004, 0.9374], ["O", 0.0071, 0.9901, 0.6617], ["Sc", 0.3435, 0.9889, 0.937], ["O", 0.341, 0.6867, 0.6631], ["Sc", 0.737, 0.1793, 0.7514], ["Sc", 0.3365, 0.3444, 0.6887], ["Sc", 0.183, 0.071, 0.8154], ["O", 0.0213, 0.4002, 0.904], ["O", 0.417, 0.5401, 0.7711], ["O", 0.4924, 0.8027, 0.8435], ["Sc", 0.4925, 0.2951, 0.7508], ["O", 0.8246, 0.6568, 0.9625], ["O", 0.5038, 0.4931, 0.6613], ["Nb", 0.8354, 0.3208, 0.9285], ["O", 0.1967, 0.6207, 0.7896], ["O", 0.3135, 0.1453, 0.9619], ["Sc", 0.4003, 0.9157, 0.7475], ["O", 0.4821, 0.86, 0.7829], ["O", 0.2468, 0.9078, 0.7797], ["O", 0.3133, 0.6354, 0.9621], ["N", 0.4824, 0.5007, 0.9596], ["O", 0.5226, 0.3721, 0.9033], ["Sc", 0.1282, 0.2059, 0.7467], ["Sc", 0.5258, 0.832, 0.6903], ["O", 0.1763, 0.3318, 0.9622], ["Sc", 0.6806, 0.4753, 0.8707], ["O", 0.0348, 0.5391, 0.7255], ["O", 0.6549, 0.4869, 0.7749], ["O", 0.8787, 0.3746, 0.7797], ["O", 0.3514, 0.7252, 0.7231], ["O", 0.1654, 0.3315, 0.6617], ["Nb", 0.8588, 0.5078, 0.7443], ["O", 0.1693, 0.8355, 0.6618], ["Nb", 0.9078, 0.9553, 0.8655], ["O", 0.6853, 0.8937, 0.8891], ["Nb", 0.5652, 0.6937, 0.871], ["N", 0.3291, 0.1731, 0.6649], ["O", 0.6696, 0.8327, 0.6604], ["Sc", 0.7857, 0.0027, 0.9322], ["N", 0.9496, 0.6805, 0.7788], ["Sc", 0.6774, 0.4916, 0.6861], ["O", 0.1979, 0.386, 0.7201], ["O", 0.1693, 0.8331, 0.9631], ["Nb", 0.0765, 0.8637, 0.7578], ["Sc", 0.1762, 0.6882, 0.6901], ["O", 0.9211, 0.1655, 0.7311], ["O", 0.7475, 0.8039, 0.8382], ["Sc", 0.584, 0.007, 0.8746], ["Sc", 0.145, 0.1432, 0.9346], ["O", 0.3784, 0.2443, 0.7935], ["O", 0.2874, 0.1809, 0.7273], ["N", 0.8344, 0.1842, 0.6657], ["N", 0.3462, 0.0091, 0.8325], ["Sc", 0.6554, 0.4912, 0.936], ["O", 0.5371, 0.2937, 0.8474], ["N", 0.0884, 0.7355, 0.9007], ["O", 0.6721, 0.8465, 0.9615], ["N", 0.3913, 0.9428, 0.8933], ["Sc", 0.772, 0.6544, 0.8064], ["Sc", 0.3552, 0.2466, 0.8789], ["O", 0.1513, 0.7086, 0.8442], ["O", 0.2417, 0.0653, 0.9041], ["O", 0.4965, 0.0021, 0.9628], ["O", 0.413, 0.6135, 0.8996], ["Sc", 0.0669, 0.2781, 0.8752], ["Sc", 0.8354, 0.8306, 0.6856], ["O", 0.6796, 0.3398, 0.9611], ["O", 0.8066, 0.631, 0.7236], ["N", 0.9728, 0.0762, 0.9014]]}, "definitions": "The barrier for holes is the channel's valence edge less the insulator's, and that for electrons is the insulator's conduction edge less the channel's. By our own rule, the glass's valence edge passes over one filled level for every 20 anions, which in oxides usually puts it 0.2 to 0.7 eV under the highest, and with nitrogen can put it further. Its conduction edge passes over up to as many empty levels that are spread over fewer than ten atoms.", "run_times": ["r²SCAN and HSE06 on the channel's crystal (8 atoms): 8 s on 16 vCPUs (Intel Xeon).", "melt, quench and vibrations of the glass with PET-MAD, 6 runs (102 atoms): 1,617 to 5,100 s each on 4 vCPUs (AMD EPYC).", "r²SCAN relaxation of the glass in the DFT code, 6 runs (102 atoms): 180 to 276 s each on 16 vCPUs (AMD EPYC, Intel Xeon).", "levels of the glass in the DFT code, once with HSE06 and twice with dielectric-dependent PBE0, 6 runs (102 atoms): 249 to 385 s each on 16 vCPUs (AMD EPYC, Intel Xeon).", "melt and quench of the insulator on the channel with PET-MAD, 10 runs (281 atoms): 1,028 to 2,969 s each on 16 vCPUs (AMD EPYC).", "r²SCAN relaxation of the stack in the DFT code, 10 runs (377 atoms): 143 to 460 s each on 16 vCPUs (AMD EPYC, Intel Xeon)."]}